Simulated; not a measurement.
{"material": "amorphous Mg₀.₈Al₀.₂O₀.₆₇N₀.₂₉ on GaN", "family": "amorphous insulators on GaN and silicon carbide", "design": {"channel": "GaN", "host": "Mg", "guest": "Al", "share": 0.2, "nitrogen": 0.3}, "what": "one periodic stack of amorphous Mg₀.₈Al₀.₂O₀.₆₇N₀.₂₉ and GaN(0001), with two interfaces", "formula": "Al15Ga120Mg59H18N143O56", "method": "Quenched from the melt with the learned potential PET-MAD, and partly relaxed in r²SCAN with the channel's inner planes held. The barriers use this stack's line-up, HSE06 edges for the channel, and dielectric-dependent PBE0 edges for the vibrating glass. The channel is two mirrored halves, whose backs are capped with hydrogen and face each other across a gap.", "check_against_measurements": {"summary": "Barriers for holes were compared with 18 photoemission values from three groups, mostly of simple oxides on GaN. A change of insulator within one group's values was 0.63 eV off, against 1.03 eV for predicting no change, but among the metal oxides alone it was hardly better than predicting no change. Barriers for electrons failed the same check (1.6 eV off, no better than no change), and oxynitrides, the interface's own dipole and the other properties are unchecked.", "properties": {"barrier for holes": {"bar": "missed, with an error in a change of 0.63 eV, where 0.5 was allowed and predicting no change gives 1.03", "least_change_taken_as_resolved": "0.65 eV"}}, "failed": {"barrier for electrons": "an error in a change of 1.63 eV, against a bar of 0.50 and 1.60 for predicting no change"}}, "known_limit": "Against 12 measured cases on GaN and SiC, ten of this method's conduction edges were within about 0.8 eV, as often high as low. MgO's was about 3 eV too low, and that of an oxide of Al and Ti 1.5 eV too high. So a change in the barrier for electrons between insulators was no better than predicting none.", "caveats": ["By our own rule, a cell is partly crystallised if its cations' strongest Bragg peak is over half a perfect crystal's. Glassy ones have 0.15 to 0.4 of it, and some lie between.", "The hybrid's gaps of these glasses can miss those of real films by about 2 eV either way. Silica's is 9.9 eV against a measured 8.9 (Afanas'ev and Stesmans, 2000), and MgO's barriers on GaN are 2.3 eV for holes and 0.1 for electrons, against a measured 1.2 and 2.8 (Supardan and colleagues, 2019)."], "why_null": "On GaN, this method put the conduction edge about 3 eV too low for MgO, and 1.5 eV too high for an oxide of Al and Ti, so it gives no barrier for electrons for insulators like those.", "against_photoemission": "This very pair wasn't compared. In the check's MgO on GaN, the insulator's conduction edge over the channel's valence edge is 2.91 eV below one group's measured value, and the barrier for holes is 1.12 eV above one group's measured value. Nitrogen moves the valence edge, and this design may miss by another amount.", "quench_ps": 14.1, "partly_crystallised": false, "strongest_bragg_peak_of_the_cations": 0.292, "barriers_ev": {"electrons": null, "holes": 0.362}, "r2scan_gap_at_one_k_point_ev": 1.735, "largest_force_left_ev_angstrom": 0.134, "structure_from_learned_potential": {"lattice_angstrom": [[9.567, 5.524, 0.0], [-9.567, 5.524, 0.0], [0.0, 0.0, 48.717]], "sites_fractional": [["Ga", 0.0056, 0.5065, 0.5757], ["Ga", 0.1723, 0.8401, 0.5758], ["Ga", 0.0052, 0.0067, 0.574], ["Ga", 0.1748, 0.341, 0.5741], ["Ga", 0.3407, 0.681, 0.5805], ["Ga", 0.336, 0.1723, 0.574], ["Ga", 0.5048, 0.5071, 0.5753], ["Ga", 0.6778, 0.8417, 0.5785], ["Ga", 0.5145, 0.0093, 0.5782], ["Ga", 0.6703, 0.339, 0.5746], ["Ga", 0.8372, 0.6722, 0.5747], ["Ga", 0.8409, 0.1723, 0.5748], ["N", 0.1721, 0.673, 0.5635], ["N", 0.3406, 0.0061, 0.5634], ["N", 0.1709, 0.1733, 0.5616], ["N", 0.3377, 0.5106, 0.5634], ["N", 0.5076, 0.8396, 0.5638], ["N", 0.5038, 0.3378, 0.5619], ["N", 0.6722, 0.6723, 0.5623], ["N", 0.8398, 0.0071, 0.562], ["N", 0.6767, 0.1764, 0.5625], ["N", 0.8383, 0.5051, 0.5627], ["N", 0.0044, 0.8384, 0.5628], ["N", 0.0071, 0.3405, 0.5627], ["Ga", 0.1686, 0.6676, 0.5232], ["Ga", 0.3351, 0.0005, 0.523], ["Ga", 0.1672, 0.1675, 0.5218], ["Ga", 0.3344, 0.5028, 0.5231], ["Ga", 0.5008, 0.8336, 0.5239], ["Ga", 0.5005, 0.3341, 0.5221], ["Ga", 0.6672, 0.6681, 0.5227], ["Ga", 0.8328, 0.9998, 0.5224], ["Ga", 0.6671, 0.1669, 0.5226], ["Ga", 0.8341, 0.5006, 0.5224], ["Ga", 0.0007, 0.8337, 0.5224], ["Ga", 0.0006, 0.3341, 0.5224], ["N", 0.0, 0.5, 0.5095], ["N", 0.1667, 0.8333, 0.5095], ["N", 0.0, 0.0, 0.5095], ["N", 0.1667, 0.3333, 0.5095], ["N", 0.3333, 0.6667, 0.5095], ["N", 0.3333, 0.1667, 0.5095], ["N", 0.5, 0.5, 0.5095], ["N", 0.6667, 0.8333, 0.5095], ["N", 0.5, 0.0, 0.5095], ["N", 0.6667, 0.3333, 0.5095], ["N", 0.8333, 0.6667, 0.5095], ["N", 0.8333, 0.1667, 0.5095], ["Ga", 0.0, 0.5, 0.4693], ["Ga", 0.1667, 0.8333, 0.4693], ["Ga", 0.0, 0.0, 0.4693], ["Ga", 0.1667, 0.3333, 0.4693], ["Ga", 0.3333, 0.6667, 0.4693], ["Ga", 0.3333, 0.1667, 0.4693], ["Ga", 0.5, 0.5, 0.4693], ["Ga", 0.6667, 0.8333, 0.4693], ["Ga", 0.5, 0.0, 0.4693], ["Ga", 0.6667, 0.3333, 0.4693], ["Ga", 0.8333, 0.6667, 0.4693], ["Ga", 0.8333, 0.1667, 0.4693], ["N", 0.1667, 0.6667, 0.4562], ["N", 0.3333, 1.0, 0.4562], ["N", 0.1667, 0.1667, 0.4562], ["N", 0.3333, 0.5, 0.4562], ["N", 0.5, 0.8333, 0.4562], ["N", 0.5, 0.3333, 0.4562], ["N", 0.6667, 0.6667, 0.4562], ["N", 0.8333, 1.0, 0.4562], ["N", 0.6667, 0.1667, 0.4562], ["N", 0.8333, 0.5, 0.4562], ["N", 0.0, 0.8333, 0.4562], ["N", 1.0, 0.3333, 0.4562], ["Ga", 0.1667, 0.6667, 0.416], ["Ga", 0.3333, 1.0, 0.416], ["Ga", 0.1667, 0.1667, 0.416], ["Ga", 0.3333, 0.5, 0.416], ["Ga", 0.5, 0.8333, 0.416], ["Ga", 0.5, 0.3333, 0.416], ["Ga", 0.6667, 0.6667, 0.416], ["Ga", 0.8333, 1.0, 0.416], ["Ga", 0.6667, 0.1667, 0.416], ["Ga", 0.8333, 0.5, 0.416], ["Ga", 0.0, 0.8333, 0.416], ["Ga", 1.0, 0.3333, 0.416], ["N", 0.0, 0.5, 0.4029], ["N", 0.1667, 0.8333, 0.4029], ["N", 0.0, 0.0, 0.4029], ["N", 0.1667, 0.3333, 0.4029], ["N", 0.3333, 0.6667, 0.4029], ["N", 0.3333, 0.1667, 0.4029], ["N", 0.5, 0.5, 0.4029], ["N", 0.6667, 0.8333, 0.4029], ["N", 0.5, 0.0, 0.4029], ["N", 0.6667, 0.3333, 0.4029], ["N", 0.8333, 0.6667, 0.4029], ["N", 0.8333, 0.1667, 0.4029], ["Ga", 0.0, 0.5, 0.3627], ["Ga", 0.1667, 0.8333, 0.3627], ["Ga", 0.0, 0.0, 0.3627], ["Ga", 0.1667, 0.3333, 0.3627], ["Ga", 0.3333, 0.6667, 0.3627], ["Ga", 0.3333, 0.1667, 0.3627], ["Ga", 0.5, 0.5, 0.3627], ["Ga", 0.6667, 0.8333, 0.3627], ["Ga", 0.5, 0.0, 0.3627], ["Ga", 0.6667, 0.3333, 0.3627], ["Ga", 0.8333, 0.6667, 0.3627], ["Ga", 0.8333, 0.1667, 0.3627], ["N", 0.1667, 0.6667, 0.3495], ["N", 0.3333, 1.0, 0.3495], ["N", 0.1667, 0.1667, 0.3495], ["N", 0.3333, 0.5, 0.3495], ["N", 0.5, 0.8333, 0.3495], ["N", 0.5, 0.3333, 0.3495], ["N", 0.6667, 0.6667, 0.3495], ["N", 0.8333, 1.0, 0.3495], ["N", 0.6667, 0.1667, 0.3495], ["N", 0.8333, 0.5, 0.3495], ["N", 0.0, 0.8333, 0.3495], ["N", 1.0, 0.3333, 0.3495], ["H", 0.3333, 1.0, 0.3286], ["H", 0.1667, 0.1667, 0.3286], ["H", 0.3333, 0.5, 0.3286], ["H", 0.5, 0.8333, 0.3286], ["H", 0.6667, 0.6667, 0.3286], ["H", 0.6667, 0.1667, 0.3286], ["H", 0.8333, 0.5, 0.3286], ["H", 0.0, 0.8333, 0.3286], ["H", 1.0, 0.3333, 0.3286], ["Ga", 0.994, 0.4972, 0.9964], ["Ga", 0.1604, 0.8283, 0.0072], ["Ga", 0.0008, 0.9995, 0.9992], ["Ga", 0.161, 0.3316, 0.0002], ["Ga", 0.331, 0.6698, 0.9992], ["Ga", 0.3319, 0.165, 0.998], ["Ga", 0.496, 0.4949, 0.0009], ["Ga", 0.6593, 0.8275, 0.0007], ["Ga", 0.495, 0.9968, 0.001], ["Ga", 0.6685, 0.3283, 0.9983], ["Ga", 0.8264, 0.6609, 0.9964], ["Ga", 0.8299, 0.1626, 0.0013], ["N", 0.1596, 0.6612, 0.0136], ["N", 0.3277, 0.9985, 0.0132], ["N", 0.1663, 0.1656, 0.0124], ["N", 0.3291, 0.4985, 0.013], ["N", 0.4976, 0.8332, 0.0142], ["N", 0.4983, 0.3275, 0.0125], ["N", 0.6626, 0.6632, 0.0132], ["N", 0.8317, 0.9949, 0.0126], ["N", 0.663, 0.1613, 0.0139], ["N", 0.8312, 0.499, 0.0126], ["N", 0.9939, 0.8305, 0.0127], ["N", 0.9956, 0.3317, 0.013], ["Ga", 0.1655, 0.6633, 0.0538], ["Ga", 0.3344, 0.0018, 0.054], ["Ga", 0.1671, 0.1668, 0.0528], ["Ga", 0.333, 0.4999, 0.053], ["Ga", 0.4998, 0.8331, 0.0536], ["Ga", 0.5006, 0.3326, 0.0527], ["Ga", 0.6667, 0.6661, 0.053], ["Ga", 0.8331, 0.9994, 0.0531], ["Ga", 0.6667, 0.167, 0.0534], ["Ga", 0.8335, 0.5001, 0.0522], ["Ga", 0.9966, 0.8325, 0.0536], ["Ga", 0.9997, 0.334, 0.053], ["N", 0.0, 0.5, 0.0664], ["N", 0.1667, 0.8333, 0.0664], ["N", 0.0, 0.0, 0.0664], ["N", 0.1667, 0.3333, 0.0664], ["N", 0.3333, 0.6667, 0.0664], ["N", 0.3333, 0.1667, 0.0664], ["N", 0.5, 0.5, 0.0664], ["N", 0.6667, 0.8333, 0.0664], ["N", 0.5, 0.0, 0.0664], ["N", 0.6667, 0.3333, 0.0664], ["N", 0.8333, 0.6667, 0.0664], ["N", 0.8333, 0.1667, 0.0664], ["Ga", 0.0, 0.5, 0.1066], ["Ga", 0.1667, 0.8333, 0.1066], ["Ga", 0.0, 0.0, 0.1066], ["Ga", 0.1667, 0.3333, 0.1066], ["Ga", 0.3333, 0.6667, 0.1066], ["Ga", 0.3333, 0.1667, 0.1066], ["Ga", 0.5, 0.5, 0.1066], ["Ga", 0.6667, 0.8333, 0.1066], ["Ga", 0.5, 0.0, 0.1066], ["Ga", 0.6667, 0.3333, 0.1066], ["Ga", 0.8333, 0.6667, 0.1066], ["Ga", 0.8333, 0.1667, 0.1066], ["N", 0.1667, 0.6667, 0.1198], ["N", 0.3333, 1.0, 0.1198], ["N", 0.1667, 0.1667, 0.1198], ["N", 0.3333, 0.5, 0.1198], ["N", 0.5, 0.8333, 0.1198], ["N", 0.5, 0.3333, 0.1198], ["N", 0.6667, 0.6667, 0.1198], ["N", 0.8333, 1.0, 0.1198], ["N", 0.6667, 0.1667, 0.1198], ["N", 0.8333, 0.5, 0.1198], ["N", 0.0, 0.8333, 0.1198], ["N", 1.0, 0.3333, 0.1198], ["Ga", 0.1667, 0.6667, 0.1599], ["Ga", 0.3333, 1.0, 0.1599], ["Ga", 0.1667, 0.1667, 0.1599], ["Ga", 0.3333, 0.5, 0.1599], ["Ga", 0.5, 0.8333, 0.1599], ["Ga", 0.5, 0.3333, 0.1599], ["Ga", 0.6667, 0.6667, 0.1599], ["Ga", 0.8333, 1.0, 0.1599], ["Ga", 0.6667, 0.1667, 0.1599], ["Ga", 0.8333, 0.5, 0.1599], ["Ga", 0.0, 0.8333, 0.1599], ["Ga", 1.0, 0.3333, 0.1599], ["N", 0.0, 0.5, 0.1731], ["N", 0.1667, 0.8333, 0.1731], ["N", 0.0, 0.0, 0.1731], ["N", 0.1667, 0.3333, 0.1731], ["N", 0.3333, 0.6667, 0.1731], ["N", 0.3333, 0.1667, 0.1731], ["N", 0.5, 0.5, 0.1731], ["N", 0.6667, 0.8333, 0.1731], ["N", 0.5, 0.0, 0.1731], ["N", 0.6667, 0.3333, 0.1731], ["N", 0.8333, 0.6667, 0.1731], ["N", 0.8333, 0.1667, 0.1731], ["Ga", 0.0, 0.5, 0.2132], ["Ga", 0.1667, 0.8333, 0.2132], ["Ga", 0.0, 0.0, 0.2132], ["Ga", 0.1667, 0.3333, 0.2132], ["Ga", 0.3333, 0.6667, 0.2132], ["Ga", 0.3333, 0.1667, 0.2132], ["Ga", 0.5, 0.5, 0.2132], ["Ga", 0.6667, 0.8333, 0.2132], ["Ga", 0.5, 0.0, 0.2132], ["Ga", 0.6667, 0.3333, 0.2132], ["Ga", 0.8333, 0.6667, 0.2132], ["Ga", 0.8333, 0.1667, 0.2132], ["N", 0.1667, 0.6667, 0.2264], ["N", 0.3333, 1.0, 0.2264], ["N", 0.1667, 0.1667, 0.2264], ["N", 0.3333, 0.5, 0.2264], ["N", 0.5, 0.8333, 0.2264], ["N", 0.5, 0.3333, 0.2264], ["N", 0.6667, 0.6667, 0.2264], ["N", 0.8333, 1.0, 0.2264], ["N", 0.6667, 0.1667, 0.2264], ["N", 0.8333, 0.5, 0.2264], ["N", 0.0, 0.8333, 0.2264], ["N", 1.0, 0.3333, 0.2264], ["H", 0.3333, 1.0, 0.2473], ["H", 0.1667, 0.1667, 0.2473], ["H", 0.3333, 0.5, 0.2473], ["H", 0.5, 0.8333, 0.2473], ["H", 0.6667, 0.6667, 0.2473], ["H", 0.6667, 0.1667, 0.2473], ["H", 0.8333, 0.5, 0.2473], ["H", 0.0, 0.8333, 0.2473], ["H", 1.0, 0.3333, 0.2473], ["O", 0.5553, 0.5553, 0.7108], ["Mg", 0.9138, 0.4268, 0.8861], ["Al", 0.1126, 0.3904, 0.7449], ["N", 0.6782, 0.3168, 0.96], ["Mg", 0.0, 0.6368, 0.7448], ["Al", 0.9646, 0.2208, 0.8479], ["Al", 0.4707, 0.924, 0.7807], ["O", 0.8058, 0.8654, 0.708], ["O", 0.1064, 0.2015, 0.8343], ["N", 0.5063, 0.4996, 0.6139], ["Al", 0.9706, 0.8325, 0.803], ["O", 0.6092, 0.6371, 0.7634], ["Mg", 0.7606, 0.9125, 0.8296], ["O", 0.3281, 0.189, 0.6128], ["Mg", 0.395, 0.9637, 0.7153], ["Mg", 0.6392, 0.9897, 0.947], ["N", 0.8175, 0.5409, 0.7238], ["O", 0.6807, 0.532, 0.6613], ["N", 0.8261, 0.0465, 0.8644], ["Mg", 0.4577, 0.9049, 0.8801], ["Mg", 0.0418, 0.7593, 0.8883], ["O", 0.8255, 0.1575, 0.9622], ["Al", 0.5241, 0.5177, 0.6757], ["N", 0.0053, 0.147, 0.6634], ["Mg", 0.3129, 0.8376, 0.9452], ["Mg", 0.9913, 0.997, 0.6896], ["Mg", 0.8222, 0.8423, 0.9475], ["Al", 0.7684, 0.0946, 0.898], ["O", 0.1765, 0.3303, 0.615], ["O", 0.3015, 0.4414, 0.7459], ["O", 0.0164, 0.8761, 0.661], ["O", 0.3421, 0.147, 0.8599], ["N", 0.1758, 0.8303, 0.7253], ["O", 0.6523, 0.007, 0.7854], ["Mg", 0.6344, 0.3428, 0.7276], ["O", 0.9799, 0.8937, 0.8777], ["Mg", 0.1761, 0.3024, 0.6832], ["O", 0.1673, 0.8441, 0.6142], ["O", 0.3366, 0.514, 0.9186], ["Mg", 0.3638, 0.2655, 0.8904], ["Mg", 0.098, 0.1074, 0.7982], ["O", 0.8284, 0.9875, 0.9177], ["Al", 0.8266, 0.8943, 0.8861], ["O", 0.8315, 0.6654, 0.8136], ["Al", 0.6711, 0.5134, 0.6257], ["O", 0.0755, 0.7911, 0.7787], ["Mg", 0.1624, 0.0186, 0.9364], ["N", 0.3734, 0.3483, 0.6655], ["Mg", 0.3506, 0.6679, 0.6738], ["O", 0.1262, 0.9561, 0.8219], ["O", 0.525, 0.675, 0.6669], ["Mg", 0.1864, 0.6952, 0.7939], ["O", 0.6802, 0.0165, 0.6737], ["O", 0.8622, 0.2698, 0.9128], ["Mg", 0.0199, 0.4561, 0.6859], ["O", 0.51, 0.1639, 0.7051], ["O", 0.4792, 0.9974, 0.9631], ["Mg", 0.5733, 0.1927, 0.8811], ["Mg", 0.3556, 0.5512, 0.7834], ["Mg", 0.2788, 0.3928, 0.8332], ["O", 0.6479, 0.8264, 0.9617], ["Mg", 0.0805, 0.7926, 0.689], ["N", 0.8196, 0.6672, 0.9581], ["N", 0.3375, 0.6879, 0.6203], ["O", 0.5902, 0.7456, 0.8172], ["O", 0.3476, 0.0376, 0.6569], ["Mg", 0.5208, 0.6864, 0.6272], ["Mg", 0.6664, 0.1933, 0.8261], ["N", 0.0646, 0.39, 0.8681], ["O", 0.2353, 0.1024, 0.7716], ["Al", 0.0125, 0.1684, 0.6278], ["O", 0.0226, 0.0249, 0.6124], ["O", 0.8674, 0.1836, 0.6139], ["Al", 0.836, 0.3192, 0.9481], ["N", 0.5362, 0.0355, 0.6161], ["Mg", 0.8317, 0.3335, 0.6307], ["Mg", 0.816, 0.5072, 0.6828], ["Mg", 0.4926, 0.3198, 0.8376], ["N", 0.8855, 0.9439, 0.7953], ["Mg", 0.1736, 0.0049, 0.635], ["Al", 0.4254, 0.2614, 0.7837], ["Mg", 0.4762, 0.6472, 0.9484], ["Mg", 0.1995, 0.3705, 0.8932], ["O", 0.6736, 0.7175, 0.8876], ["N", 0.6973, 0.3747, 0.8554], ["Al", 0.1694, 0.569, 0.853], ["N", 0.1558, 0.8379, 0.9244], ["O", 0.3547, 0.8636, 0.8095], ["Mg", 0.3189, 0.3327, 0.9448], ["Mg", 0.6894, 0.0069, 0.6322], ["Al", 0.3481, 0.348, 0.6285], ["Mg", 0.9742, 0.6484, 0.9399], ["Mg", 0.4857, 0.1745, 0.6277], ["Mg", 0.6559, 0.4774, 0.9482], ["O", 0.9999, 0.4992, 0.6144], ["Mg", 0.461, 0.6111, 0.8848], ["Mg", 0.7501, 0.6837, 0.725], ["O", 0.1919, 0.4876, 0.6693], ["N", 0.4268, 0.4051, 0.8058], ["Mg", 0.1801, 0.5073, 0.9472], ["O", 0.3931, 0.98, 0.757], ["Mg", 0.8568, 0.1125, 0.7846], ["N", 0.8136, 0.3227, 0.6721], ["N", 0.1159, 0.5455, 0.7609], ["Mg", 0.4194, 0.7437, 0.8276], ["N", 0.475, 0.3255, 0.7493], ["O", 0.5246, 0.0434, 0.851], ["O", 0.6704, 0.3557, 0.6146], ["O", 0.1515, 0.3229, 0.9615], ["N", 0.5872, 0.0427, 0.9085], ["Mg", 0.1698, 0.5037, 0.6301], ["Mg", 0.3523, 0.88, 0.6297], ["O", 0.4905, 0.4861, 0.9623], ["N", 0.2287, 0.5504, 0.8177], ["Al", 0.4879, 0.4911, 0.743], ["O", 0.1927, 0.2047, 0.9127], ["Mg", 0.8621, 0.5539, 0.8393], ["Mg", 0.6895, 0.5044, 0.8881], ["N", 0.9923, 0.4848, 0.9573], ["Mg", 0.5071, 0.1667, 0.9423], ["Mg", 0.6287, 0.5926, 0.8034], ["N", 0.3297, 0.6839, 0.9617], ["Mg", 0.3535, 0.1739, 0.6852], ["O", 0.4193, 0.7983, 0.7051], ["O", 0.1837, 0.1397, 0.7061], ["Mg", 0.0138, 0.6739, 0.6318], ["O", 0.0041, 0.0016, 0.9605], ["Mg", 0.2631, 0.2267, 0.74], ["O", 0.3757, 0.4218, 0.8686], ["Mg", 0.2947, 0.7106, 0.7375], ["Mg", 0.8697, 0.1766, 0.6845], ["O", 0.0471, 0.2568, 0.7718], ["Mg", 0.1266, 0.0498, 0.8557], ["O", 0.4303, 0.7515, 0.7692], ["O", 0.0182, 0.6211, 0.6699], ["O", 0.541, 0.3295, 0.9094], ["O", 0.8777, 0.2484, 0.8176], ["Mg", 0.351, 0.0203, 0.8295], ["Mg", 0.627, 0.8402, 0.6926], ["Al", 0.2106, 0.9333, 0.7576], ["N", 0.7033, 0.8479, 0.6163], ["O", 0.8374, 0.6596, 0.6144], ["O", 0.0376, 0.3247, 0.7127], ["O", 0.3313, 0.1626, 0.9588], ["Mg", 0.623, 0.1536, 0.6771], ["O", 0.8807, 0.574, 0.9018], ["O", 0.3548, 0.7032, 0.8668], ["Mg", 0.9897, 0.1552, 0.943], ["Mg", 0.0484, 0.4009, 0.7969], ["Mg", 0.8696, 0.8481, 0.6324], ["O", 0.4958, 0.1895, 0.8072], ["O", 0.0536, 0.6376, 0.855], ["Mg", 0.6508, 0.8217, 0.7776]]}, "structure_after_r2scan": {"lattice_angstrom": [[9.567, 5.524, 0.0], [-9.567, 5.524, 0.0], [0.0, 0.0, 48.717]], "sites_fractional": [["Ga", 0.0022, 0.5027, 0.5757], ["Ga", 0.1692, 0.8361, 0.576], ["Ga", 0.0023, 0.0026, 0.5741], ["Ga", 0.1713, 0.3368, 0.5742], ["Ga", 0.3374, 0.6772, 0.5808], ["Ga", 0.333, 0.1686, 0.5741], ["Ga", 0.5011, 0.5031, 0.5755], ["Ga", 0.6742, 0.8373, 0.5788], ["Ga", 0.5118, 0.0059, 0.5787], ["Ga", 0.6672, 0.3358, 0.5746], ["Ga", 0.8338, 0.6684, 0.575], ["Ga", 0.8382, 0.1683, 0.5748], ["N", 0.1691, 0.6694, 0.5635], ["N", 0.3377, 0.0026, 0.5635], ["N", 0.1683, 0.17, 0.5616], ["N", 0.3346, 0.5068, 0.5636], ["N", 0.5046, 0.8363, 0.564], ["N", 0.501, 0.3344, 0.562], ["N", 0.6692, 0.6685, 0.5624], ["N", 0.837, 0.0032, 0.562], ["N", 0.6742, 0.1734, 0.5626], ["N", 0.8356, 0.5021, 0.5627], ["N", 0.0014, 0.8347, 0.5629], ["N", 0.0045, 0.3371, 0.5627], ["Ga", 0.1683, 0.6672, 0.5233], ["Ga", 0.3347, 1.0, 0.5232], ["Ga", 0.1668, 0.1672, 0.5218], ["Ga", 0.334, 0.5025, 0.5232], ["Ga", 0.5003, 0.8332, 0.5241], ["Ga", 0.5003, 0.3339, 0.5222], ["Ga", 0.6668, 0.6677, 0.5228], ["Ga", 0.8324, 0.9994, 0.5225], ["Ga", 0.6668, 0.1666, 0.5227], ["Ga", 0.8337, 0.5003, 0.5225], ["Ga", 0.0003, 0.8331, 0.5225], ["Ga", 0.0004, 0.3338, 0.5225], ["N", 0.0, 0.5, 0.5095], ["N", 0.1667, 0.8333, 0.5095], ["N", 0.0, 0.0, 0.5095], ["N", 0.1667, 0.3333, 0.5095], ["N", 0.3333, 0.6667, 0.5095], ["N", 0.3333, 0.1667, 0.5095], ["N", 0.5, 0.5, 0.5095], ["N", 0.6667, 0.8333, 0.5095], ["N", 0.5, 0.0, 0.5095], ["N", 0.6667, 0.3333, 0.5095], ["N", 0.8333, 0.6667, 0.5095], ["N", 0.8333, 0.1667, 0.5095], ["Ga", 0.0, 0.5, 0.4693], ["Ga", 0.1667, 0.8333, 0.4693], ["Ga", 0.0, 0.0, 0.4693], ["Ga", 0.1667, 0.3333, 0.4693], ["Ga", 0.3333, 0.6667, 0.4693], ["Ga", 0.3333, 0.1667, 0.4693], ["Ga", 0.5, 0.5, 0.4693], ["Ga", 0.6667, 0.8333, 0.4693], ["Ga", 0.5, 0.0, 0.4693], ["Ga", 0.6667, 0.3333, 0.4693], ["Ga", 0.8333, 0.6667, 0.4693], ["Ga", 0.8333, 0.1667, 0.4693], ["N", 0.1667, 0.6667, 0.4562], ["N", 0.3333, 1.0, 0.4562], ["N", 0.1667, 0.1667, 0.4562], ["N", 0.3333, 0.5, 0.4562], ["N", 0.5, 0.8333, 0.4562], ["N", 0.5, 0.3333, 0.4562], ["N", 0.6667, 0.6667, 0.4562], ["N", 0.8333, 1.0, 0.4562], ["N", 0.6667, 0.1667, 0.4562], ["N", 0.8333, 0.5, 0.4562], ["N", 0.0, 0.8333, 0.4562], ["N", 1.0, 0.3333, 0.4562], ["Ga", 0.1667, 0.6667, 0.416], ["Ga", 0.3333, 1.0, 0.416], ["Ga", 0.1667, 0.1667, 0.416], ["Ga", 0.3333, 0.5, 0.416], ["Ga", 0.5, 0.8333, 0.416], ["Ga", 0.5, 0.3333, 0.416], ["Ga", 0.6667, 0.6667, 0.416], ["Ga", 0.8333, 1.0, 0.416], ["Ga", 0.6667, 0.1667, 0.416], ["Ga", 0.8333, 0.5, 0.416], ["Ga", 0.0, 0.8333, 0.416], ["Ga", 1.0, 0.3333, 0.416], ["N", 0.0, 0.5, 0.4029], ["N", 0.1667, 0.8333, 0.4029], ["N", 0.0, 0.0, 0.4029], ["N", 0.1667, 0.3333, 0.4029], ["N", 0.3333, 0.6667, 0.4029], ["N", 0.3333, 0.1667, 0.4029], ["N", 0.5, 0.5, 0.4029], ["N", 0.6667, 0.8333, 0.4029], ["N", 0.5, 0.0, 0.4029], ["N", 0.6667, 0.3333, 0.4029], ["N", 0.8333, 0.6667, 0.4029], ["N", 0.8333, 0.1667, 0.4029], ["Ga", 0.0, 0.5, 0.3627], ["Ga", 0.1667, 0.8333, 0.3627], ["Ga", 0.0, 0.0, 0.3627], ["Ga", 0.1667, 0.3333, 0.3627], ["Ga", 0.3333, 0.6667, 0.3627], ["Ga", 0.3333, 0.1667, 0.3627], ["Ga", 0.5, 0.5, 0.3627], ["Ga", 0.6667, 0.8333, 0.3627], ["Ga", 0.5, 0.0, 0.3627], ["Ga", 0.6667, 0.3333, 0.3627], ["Ga", 0.8333, 0.6667, 0.3627], ["Ga", 0.8333, 0.1667, 0.3627], ["N", 0.1667, 0.6667, 0.3495], ["N", 0.3333, 1.0, 0.3495], ["N", 0.1667, 0.1667, 0.3495], ["N", 0.3333, 0.5, 0.3495], ["N", 0.5, 0.8333, 0.3495], ["N", 0.5, 0.3333, 0.3495], ["N", 0.6667, 0.6667, 0.3495], ["N", 0.8333, 1.0, 0.3495], ["N", 0.6667, 0.1667, 0.3495], ["N", 0.8333, 0.5, 0.3495], ["N", 0.0, 0.8333, 0.3495], ["N", 1.0, 0.3333, 0.3495], ["H", 0.3333, 1.0, 0.3286], ["H", 0.1667, 0.1667, 0.3286], ["H", 0.3333, 0.5, 0.3286], ["H", 0.5, 0.8333, 0.3286], ["H", 0.6667, 0.6667, 0.3286], ["H", 0.6667, 0.1667, 0.3286], ["H", 0.8333, 0.5, 0.3286], ["H", 0.0, 0.8333, 0.3286], ["H", 1.0, 0.3333, 0.3286], ["Ga", 0.995, 0.4961, 0.9963], ["Ga", 0.1622, 0.8292, 0.0069], ["Ga", 0.0012, 0.0004, 0.0001], ["Ga", 0.162, 0.3315, 0.0004], ["Ga", 0.3319, 0.6714, 0.998], ["Ga", 0.3307, 0.1649, 0.9989], ["Ga", 0.4962, 0.496, 0.0009], ["Ga", 0.6593, 0.8275, 0.0006], ["Ga", 0.4953, 0.9971, 0.0007], ["Ga", 0.6676, 0.3297, 0.9984], ["Ga", 0.8302, 0.6653, 0.9978], ["Ga", 0.8301, 0.1633, 0.0008], ["N", 0.1607, 0.6614, 0.0131], ["N", 0.3292, 0.999, 0.0135], ["N", 0.1664, 0.1662, 0.0131], ["N", 0.3301, 0.4998, 0.0127], ["N", 0.4977, 0.8334, 0.0139], ["N", 0.4982, 0.3289, 0.0126], ["N", 0.6626, 0.6637, 0.0134], ["N", 0.831, 0.9958, 0.0126], ["N", 0.6635, 0.1625, 0.0135], ["N", 0.8326, 0.4995, 0.0126], ["N", 0.9968, 0.8328, 0.0135], ["N", 0.996, 0.3313, 0.013], ["Ga", 0.1655, 0.6633, 0.0535], ["Ga", 0.3344, 0.0017, 0.054], ["Ga", 0.1671, 0.1671, 0.0531], ["Ga", 0.3331, 0.5003, 0.0528], ["Ga", 0.4997, 0.8331, 0.0534], ["Ga", 0.5006, 0.333, 0.0528], ["Ga", 0.6664, 0.6662, 0.0531], ["Ga", 0.8326, 0.9996, 0.053], ["Ga", 0.6667, 0.167, 0.0532], ["Ga", 0.8337, 0.5, 0.0523], ["Ga", 0.9974, 0.8328, 0.0539], ["Ga", 0.9994, 0.3338, 0.0529], ["N", 0.0, 0.5, 0.0664], ["N", 0.1667, 0.8333, 0.0664], ["N", 0.0, 0.0, 0.0664], ["N", 0.1667, 0.3333, 0.0664], ["N", 0.3333, 0.6667, 0.0664], ["N", 0.3333, 0.1667, 0.0664], ["N", 0.5, 0.5, 0.0664], ["N", 0.6667, 0.8333, 0.0664], ["N", 0.5, 0.0, 0.0664], ["N", 0.6667, 0.3333, 0.0664], ["N", 0.8333, 0.6667, 0.0664], ["N", 0.8333, 0.1667, 0.0664], ["Ga", 0.0, 0.5, 0.1066], ["Ga", 0.1667, 0.8333, 0.1066], ["Ga", 0.0, 0.0, 0.1066], ["Ga", 0.1667, 0.3333, 0.1066], ["Ga", 0.3333, 0.6667, 0.1066], ["Ga", 0.3333, 0.1667, 0.1066], ["Ga", 0.5, 0.5, 0.1066], ["Ga", 0.6667, 0.8333, 0.1066], ["Ga", 0.5, 0.0, 0.1066], ["Ga", 0.6667, 0.3333, 0.1066], ["Ga", 0.8333, 0.6667, 0.1066], ["Ga", 0.8333, 0.1667, 0.1066], ["N", 0.1667, 0.6667, 0.1198], ["N", 0.3333, 1.0, 0.1198], ["N", 0.1667, 0.1667, 0.1198], ["N", 0.3333, 0.5, 0.1198], ["N", 0.5, 0.8333, 0.1198], ["N", 0.5, 0.3333, 0.1198], ["N", 0.6667, 0.6667, 0.1198], ["N", 0.8333, 1.0, 0.1198], ["N", 0.6667, 0.1667, 0.1198], ["N", 0.8333, 0.5, 0.1198], ["N", 0.0, 0.8333, 0.1198], ["N", 1.0, 0.3333, 0.1198], ["Ga", 0.1667, 0.6667, 0.1599], ["Ga", 0.3333, 1.0, 0.1599], ["Ga", 0.1667, 0.1667, 0.1599], ["Ga", 0.3333, 0.5, 0.1599], ["Ga", 0.5, 0.8333, 0.1599], ["Ga", 0.5, 0.3333, 0.1599], ["Ga", 0.6667, 0.6667, 0.1599], ["Ga", 0.8333, 1.0, 0.1599], ["Ga", 0.6667, 0.1667, 0.1599], ["Ga", 0.8333, 0.5, 0.1599], ["Ga", 0.0, 0.8333, 0.1599], ["Ga", 1.0, 0.3333, 0.1599], ["N", 0.0, 0.5, 0.1731], ["N", 0.1667, 0.8333, 0.1731], ["N", 0.0, 0.0, 0.1731], ["N", 0.1667, 0.3333, 0.1731], ["N", 0.3333, 0.6667, 0.1731], ["N", 0.3333, 0.1667, 0.1731], ["N", 0.5, 0.5, 0.1731], ["N", 0.6667, 0.8333, 0.1731], ["N", 0.5, 0.0, 0.1731], ["N", 0.6667, 0.3333, 0.1731], ["N", 0.8333, 0.6667, 0.1731], ["N", 0.8333, 0.1667, 0.1731], ["Ga", 0.0, 0.5, 0.2132], ["Ga", 0.1667, 0.8333, 0.2132], ["Ga", 0.0, 0.0, 0.2132], ["Ga", 0.1667, 0.3333, 0.2132], ["Ga", 0.3333, 0.6667, 0.2132], ["Ga", 0.3333, 0.1667, 0.2132], ["Ga", 0.5, 0.5, 0.2132], ["Ga", 0.6667, 0.8333, 0.2132], ["Ga", 0.5, 0.0, 0.2132], ["Ga", 0.6667, 0.3333, 0.2132], ["Ga", 0.8333, 0.6667, 0.2132], ["Ga", 0.8333, 0.1667, 0.2132], ["N", 0.1667, 0.6667, 0.2264], ["N", 0.3333, 1.0, 0.2264], ["N", 0.1667, 0.1667, 0.2264], ["N", 0.3333, 0.5, 0.2264], ["N", 0.5, 0.8333, 0.2264], ["N", 0.5, 0.3333, 0.2264], ["N", 0.6667, 0.6667, 0.2264], ["N", 0.8333, 1.0, 0.2264], ["N", 0.6667, 0.1667, 0.2264], ["N", 0.8333, 0.5, 0.2264], ["N", 0.0, 0.8333, 0.2264], ["N", 1.0, 0.3333, 0.2264], ["H", 0.3333, 1.0, 0.2473], ["H", 0.1667, 0.1667, 0.2473], ["H", 0.3333, 0.5, 0.2473], ["H", 0.5, 0.8333, 0.2473], ["H", 0.6667, 0.6667, 0.2473], ["H", 0.6667, 0.1667, 0.2473], ["H", 0.8333, 0.5, 0.2473], ["H", 0.0, 0.8333, 0.2473], ["H", 1.0, 0.3333, 0.2473], ["O", 0.5387, 0.5321, 0.7119], ["Mg", 0.9492, 0.4409, 0.8887], ["Al", 0.0979, 0.3697, 0.7447], ["N", 0.674, 0.3217, 0.9596], ["Mg", 0.9833, 0.6157, 0.7444], ["Al", 0.954, 0.2063, 0.8478], ["Al", 0.4514, 0.9065, 0.7804], ["O", 0.7934, 0.8459, 0.708], ["O", 0.09, 0.1744, 0.8346], ["N", 0.4992, 0.492, 0.6142], ["Al", 0.9427, 0.7992, 0.8038], ["O", 0.5823, 0.6093, 0.7657], ["Mg", 0.7372, 0.892, 0.8306], ["O", 0.3224, 0.1817, 0.6128], ["Mg", 0.377, 0.9468, 0.7151], ["Mg", 0.6374, 0.9839, 0.9462], ["N", 0.8007, 0.5186, 0.7237], ["O", 0.6698, 0.5188, 0.6618], ["N", 0.81, 0.0437, 0.8644], ["Mg", 0.5052, 0.8548, 0.8802], ["Mg", 0.0143, 0.7407, 0.8893], ["O", 0.8249, 0.1609, 0.9616], ["Al", 0.5125, 0.5021, 0.6764], ["N", 0.9943, 0.1307, 0.6632], ["Mg", 0.3176, 0.8377, 0.9417], ["Mg", 0.9805, 0.9819, 0.6899], ["Mg", 0.826, 0.8477, 0.9481], ["Al", 0.7557, 0.0987, 0.8976], ["O", 0.17, 0.3221, 0.6151], ["O", 0.2849, 0.4196, 0.7469], ["O", 0.0084, 0.8621, 0.661], ["O", 0.3195, 0.0987, 0.8607], ["N", 0.1574, 0.8077, 0.7255], ["O", 0.6318, 0.9926, 0.7895], ["Mg", 0.6168, 0.3232, 0.7281], ["O", 0.9461, 0.872, 0.8788], ["Mg", 0.1651, 0.287, 0.6832], ["O", 0.1616, 0.8364, 0.6143], ["O", 0.3341, 0.4972, 0.9187], ["Mg", 0.3377, 0.2247, 0.8898], ["Mg", 0.0746, 0.0764, 0.7985], ["O", 0.8305, 0.0005, 0.9183], ["Al", 0.8085, 0.9017, 0.8867], ["O", 0.8093, 0.6318, 0.8163], ["Al", 0.6645, 0.5068, 0.626], ["O", 0.0483, 0.7641, 0.7783], ["Mg", 0.1573, 0.0108, 0.938], ["N", 0.3625, 0.3341, 0.6655], ["Mg", 0.3392, 0.6533, 0.674], ["O", 0.098, 0.9194, 0.823], ["O", 0.5141, 0.6596, 0.6677], ["Mg", 0.1576, 0.6646, 0.7931], ["O", 0.6696, 0.0, 0.6741], ["O", 0.8278, 0.2738, 0.9113], ["Mg", 0.0085, 0.4404, 0.6856], ["O", 0.4985, 0.1478, 0.7051], ["O", 0.4793, 0.9955, 0.963], ["Mg", 0.4954, 0.0975, 0.8787], ["Mg", 0.3474, 0.5438, 0.7837], ["Mg", 0.2657, 0.3676, 0.833], ["O", 0.6481, 0.8234, 0.9617], ["Mg", 0.0624, 0.7724, 0.6896], ["N", 0.8293, 0.6774, 0.9597], ["N", 0.3322, 0.6813, 0.6207], ["O", 0.5654, 0.7221, 0.8183], ["O", 0.3408, 0.0279, 0.6569], ["Mg", 0.5145, 0.6783, 0.6279], ["Mg", 0.6407, 0.1421, 0.8256], ["N", 0.0621, 0.3687, 0.869], ["O", 0.2133, 0.0749, 0.7724], ["Al", 0.0063, 0.1598, 0.6278], ["O", 0.0175, 0.0171, 0.6124], ["O", 0.863, 0.1766, 0.6137], ["Al", 0.8299, 0.319, 0.948], ["N", 0.5322, 0.0307, 0.6166], ["Mg", 0.8239, 0.3243, 0.6303], ["Mg", 0.801, 0.4857, 0.6828], ["Mg", 0.4779, 0.2842, 0.8381], ["N", 0.8605, 0.915, 0.7963], ["Mg", 0.1664, 0.9956, 0.6354], ["Al", 0.4077, 0.2321, 0.7845], ["Mg", 0.4768, 0.6458, 0.9469], ["Mg", 0.1957, 0.3516, 0.8936], ["O", 0.6281, 0.7613, 0.8863], ["N", 0.6669, 0.3125, 0.8546], ["Al", 0.1608, 0.5456, 0.8528], ["N", 0.1436, 0.8277, 0.9247], ["O", 0.3208, 0.833, 0.8064], ["Mg", 0.3194, 0.3278, 0.9446], ["Mg", 0.6842, 0.9994, 0.6325], ["Al", 0.3407, 0.3392, 0.6286], ["Mg", 0.9753, 0.6464, 0.9414], ["Mg", 0.4797, 0.1694, 0.6281], ["Mg", 0.6679, 0.4946, 0.9505], ["O", 0.9933, 0.4924, 0.6144], ["Mg", 0.4474, 0.5799, 0.883], ["Mg", 0.7349, 0.6618, 0.7243], ["O", 0.1806, 0.473, 0.669], ["N", 0.4142, 0.3739, 0.8075], ["Mg", 0.1813, 0.5023, 0.9472], ["O", 0.3753, 0.9612, 0.7563], ["Mg", 0.8394, 0.0906, 0.7857], ["N", 0.8019, 0.305, 0.6715], ["N", 0.1007, 0.5251, 0.7602], ["Mg", 0.4061, 0.7469, 0.8293], ["N", 0.4562, 0.2996, 0.7502], ["O", 0.4927, 0.9647, 0.8485], ["O", 0.665, 0.3505, 0.6145], ["O", 0.1536, 0.321, 0.962], ["N", 0.5707, 0.0113, 0.9078], ["Mg", 0.1625, 0.4958, 0.6299], ["Mg", 0.3469, 0.8739, 0.6301], ["O", 0.4933, 0.4869, 0.9619], ["N", 0.2109, 0.5276, 0.8171], ["Al", 0.4697, 0.4662, 0.7441], ["O", 0.1789, 0.1871, 0.9143], ["Mg", 0.8287, 0.5071, 0.8416], ["Mg", 0.6848, 0.3689, 0.8946], ["N", 0.992, 0.4798, 0.957], ["Mg", 0.4984, 0.162, 0.9436], ["Mg", 0.6064, 0.565, 0.8052], ["N", 0.3304, 0.684, 0.9603], ["Mg", 0.3436, 0.1614, 0.6856], ["O", 0.4056, 0.7843, 0.7048], ["O", 0.172, 0.1229, 0.7063], ["Mg", 0.0055, 0.6668, 0.6322], ["O", 0.0036, 0.0019, 0.9618], ["Mg", 0.2438, 0.2037, 0.7412], ["O", 0.3592, 0.3861, 0.869], ["Mg", 0.2806, 0.6948, 0.7374], ["Mg", 0.8592, 0.1617, 0.6843], ["O", 0.0275, 0.2318, 0.7709], ["Mg", 0.0995, 0.0182, 0.8556], ["O", 0.4247, 0.7414, 0.7677], ["O", 0.0038, 0.6037, 0.6699], ["O", 0.4981, 0.25, 0.9085], ["O", 0.8697, 0.2299, 0.8173], ["Mg", 0.314, 0.9771, 0.8284], ["Mg", 0.6155, 0.8252, 0.6931], ["Al", 0.1903, 0.9085, 0.7579], ["N", 0.6965, 0.8399, 0.6166], ["O", 0.8303, 0.6529, 0.6146], ["O", 0.0246, 0.3076, 0.7123], ["O", 0.3255, 0.1581, 0.9604], ["Mg", 0.6093, 0.135, 0.6768], ["O", 0.8593, 0.5462, 0.9042], ["O", 0.337, 0.666, 0.8671], ["Mg", 0.9934, 0.1531, 0.9431], ["Mg", 0.0338, 0.3784, 0.7961], ["Mg", 0.8636, 0.8425, 0.6328], ["O", 0.4668, 0.1466, 0.8078], ["O", 0.0303, 0.6, 0.8588], ["Mg", 0.63, 0.7973, 0.7791]]}, "definitions": "The barrier for holes is the channel's valence edge less the insulator's, and that for electrons is the insulator's conduction edge less the channel's. By our own rule, the glass's valence edge passes over one filled level for every 20 anions, which in oxides usually puts it 0.2 to 0.7 eV under the highest, and with nitrogen can put it further. Its conduction edge passes over up to as many empty levels that are spread over fewer than ten atoms.", "run_times": ["r²SCAN and HSE06 on the channel's crystal (4 atoms): 11 s on 16 vCPUs (Intel Xeon).", "melt, quench and vibrations of the glass with PET-MAD, 6 runs (137 atoms): 3,003 to 3,242 s each on 4 vCPUs (AMD EPYC).", "r²SCAN relaxation of the glass in the DFT code, 6 runs (137 atoms): 147 to 644 s each on 16 vCPUs (Intel Xeon).", "levels of the glass in the DFT code, once with HSE06 and twice with dielectric-dependent PBE0, 6 runs (137 atoms): 400 to 563 s each on 16 vCPUs (Intel Xeon).", "melt and quench of the insulator on the channel with PET-MAD, 10 runs (321 atoms): 620 to 3,644 s each on 16 vCPUs (AMD EPYC, Intel Xeon).", "r²SCAN relaxation of the stack in the DFT code, 10 runs (411 atoms): 409 to 1,240 s each on 16 vCPUs (Intel Xeon)."]}